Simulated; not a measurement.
{"formula": "Cs6AgAu2I3", "space_group": "C2/m", "property": "Bader charges", "method": {"name": "r²SCAN+rVV10, with Bader's analysis of the density", "program": "our DFT code", "known_error": "In our tests on over 100 crystals, our DFT code's and VASP's mean charges of an element differed by 0.01 e in the median, and by about 0.3 e at most, in perchlorates, where our DFT code's match a calculation with all the electrons."}, "notes": ["A Bader charge is not an oxidation state: in a salt it's usually smaller, and in an alloy it also counts how the atoms share the space.", "Our own script averages the atoms' charges, and gives any maximum of the density on a bond between two like atoms of a non-metal or metalloid to those atoms.", "The values leave out spin–orbit coupling.", "The remaining notes are on the crystal's structure and ground state.", "r²SCAN+rVV10 puts Cu's and Ag's filled d levels too high, so such a compound's gap is typically 0.6 to 1.1 eV too narrow, and can close."], "values": {"mean_charges_e": {"Cs": 0.79, "Ag": -0.71, "Au": -0.8, "I": -0.81}, "mean_basin_volumes_Å3": {"Cs": 42.2, "Ag": 55.8, "Au": 53.2, "I": 63.3}}, "structure": {"cell": {"a": 9.116, "b": 15.791, "c": 9.185, "beta": 109.32}, "sites": [["Cs", "4i", 0.2629, 0, 0.7669], ["Cs", "8j", 0.2508, 0.3297, 0.7636], ["Ag", "2a", 0, 0, 0], ["Au", "4g", 0, 0.3325, 0], ["I", "2d", 0, 0.5, 0.5], ["I", "4h", 0, 0.1633, 0.5]], "relaxed_in": "r²SCAN+rVV10", "starting_structure": "a calculated one from the Alexandria database"}, "ground_state": {"method": "r²SCAN+rVV10", "program": "our DFT code", "energy_above_hull_meV_per_atom": 108, "magnetic_order": "none"}, "notes_on_the_results": {"notes": ["The basins leave out 3% of the cell, where the density is under 0.001 electrons per bohr³."]}, "run_times": {"this_property": ["Our DFT code, r²SCAN+rVV10 single point with Bader charges (12 atoms, 4×4×4 k-mesh): 18 s on 16 vCPUs (Intel Xeon)."]}}